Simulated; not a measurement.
{"formula": "VMoPd4", "space_group": "Pmmm", "property": "magnetic ground state among collinear orders", "method": {"name": "r²SCAN", "program": "dft", "known_error": "On metals of V to Ni other than oxides and halides in our tests, it told rightly whether a magnet has a net moment or is an antiferromagnet in 82 of 96, made strong magnets' net moments 14% too large on average, and gave moments to 13 of 22 that have no magnetic order. Its competing phases and elements may have used any of our builds. Put on one zero, their energies agreed within 0.13 meV per atom in nine of ten, but about one magnetic run in fifty ended in another state."}, "notes": ["The moments are spins alone, and a site's is that within a sphere whose radius is about 0.4 of its atom's shortest bond.", "A label such as Pd1 counts that element's sites, in the structure's order.", "Plain r²SCAN's moments in the antiferromagnetic metals that we tested were about right where the measured ones are large, but 1 to 2 μB too high where those are about 2 μB or less. Plain r²SCAN also gives moments, small or large, to many metals that have no magnetic order."], "caution": "Some of these results are doubtful; see the notes after them.", "values": {"magnetic_order": "antiferromagnetic", "kind_of_order_is_decided_in_this_method": true, "net_moment_μB_per_formula_unit": 0.0, "site_moments_μB": {"V": [1.52, -1.52], "Pd1": [0.05, -0.05]}, "list_of_orders": [{"order": "the ground state's order (spins opposed in all of the V–V pairs at 2.76 Å, all at 3.84 Å and half at 8.23 Å)", "energy_meV_per_magnetic_atom": -103}, {"order": "spins opposed in all of the V–V pairs at 2.76 Å, all at 3.84 Å and none at 8.23 Å", "energy_meV_per_magnetic_atom": -101}, {"order": "spins opposed in all of the V–V pairs at 2.76 Å, all at 3.84 Å and all at 8.23 Å", "energy_meV_per_magnetic_atom": -101}, {"order": "spins opposed in all of the V–V pairs at 2.76 Å, none at 3.84 Å and all at 8.23 Å", "energy_meV_per_magnetic_atom": -67}, {"order": "parallel spins (1.1 μB on V)", "energy_meV_per_magnetic_atom": 0}]}, "structure": {"cell": {"a": 2.745, "b": 3.883, "c": 8.223}, "sites": [["V", "1a", 0, 0, 0], ["Mo", "1h", 0.5, 0.5, 0.5], ["Pd", "2q", 0, 0, 0.334], ["Pd", "2t", 0.5, 0.5, 0.1636]], "relaxed_in": "r²SCAN", "starting_structure": "a calculated one from the Open Quantum Materials Database"}, "ground_state": {"method": "r²SCAN", "program": "dft", "energy_above_hull_meV_per_atom": 10}, "notes_on_the_results": {"notes": ["By their coarse meshes of k-points, the list's energies can be several meV off.", "Spins are opposed in all of the V–V pairs at 2.75 Å and in all at 3.88 Å.", "This is the lowest state found from 12 collinear starts. The list's distances and energies, per V, are from rougher runs with fewer k-points, on the structure relaxed from parallel spins. With the two compared states relaxed and with the full k-points, this state lies 109 meV per V below parallel spins. The list leaves out further states, from −67 up."]}}